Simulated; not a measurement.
{"formula": "TeO2", "space_group": "P2_12_12_1", "property": "Seebeck coefficient against doping and temperature", "of": {"carriers": "holes"}, "method": {"name": "Boltzmann equation at a constant relaxation time, on r²SCAN's bands with spin–orbit coupling", "program": "The DFT code and BoltzTraP2 26.3.1", "known_error": "In our only tests with gaps over 1 eV in r²SCAN, on three oxides and TiCoSb, whose gaps reach 2.2 eV, it fell short of all 14 measured coefficients, typically by a third. Our checks add no k-points between the lines that a note describes, so a value can occasionally be off by several times what they show, above all where many bands cross near an edge, as in a supercell."}, "notes": ["Each mass is that of one parabolic band with as many holes and the same conductivity or Seebeck coefficient.", "The values without an axis are for grains of all orientations side by side.", "While one sign of carrier conducts, the coefficient depends on how the relaxation time changes with energy, and not on its length. The second set of values has scattering in proportion to the density of states, which in doped crystals missed measurements by more, nearly always falling short, and sometimes had the wrong sign.", "Doping only moves the Fermi level in the static crystal's bands, which is crude at 10²¹ per cm³. Phonon drag and polarons are left out, and whether the crystal can be so doped or so heated isn't calculated.", "The remaining notes are on the crystal's structure and ground state.", "The gap in r²SCAN is typically 20 to 30% too narrow, by our tests.", "With spin–orbit coupling a gap in r²SCAN is usually too narrow, so it needn't be nearer the real one than the gap without."], "caution": "Some of these results are doubtful; see the notes after them.", "structure": {"cell": {"a": 4.433, "b": 4.882, "c": 8.785}, "sites": [["Te", "4a", 0.1184, 0.0321, 0.3975], ["O", "4a", 0.1712, 0.2464, 0.2246], ["O", "4a", 0.2252, 0.3572, 0.5397]], "relaxed_in": "r²SCAN", "starting_structure": "a measured one from the Crystallography Open Database"}, "values": {"net_doping_per_cm3": [1e+18, 1e+19, 1e+20, 1e+21], "seebeck_coefficient_microvolt_per_K": {"300 K": [698, 499, 302, 119], "600 K": [770, 572, 374, 179], "900 K": [805, 607, 408, 210]}, "seebeck_coefficient_with_scattering_by_density_of_states_microvolt_per_K": {"300 K": [674, 476, 279, 99], "600 K": [742, 544, 346, 152], "900 K": [775, 577, 378, 181]}, "seebeck_coefficient_by_axis_microvolt_per_K": {"a": {"300 K": [702, 504, 307, 119], "600 K": [770, 572, 374, 177], "900 K": [803, 604, 406, 208]}, "b": {"300 K": [692, 493, 296, 117], "600 K": [772, 573, 376, 184], "900 K": [813, 614, 416, 220]}, "c": {"300 K": [700, 502, 304, 120], "600 K": [769, 571, 372, 176], "900 K": [800, 602, 404, 205]}}, "conductivity_over_relaxation_time_1e18_per_ohm_m_s": {"300 K": [0.0077, 0.077, 0.78, 8.2], "600 K": [0.008, 0.08, 0.8, 8.1], "900 K": [0.0077, 0.077, 0.77, 7.6]}, "conductivity_over_relaxation_time_by_axis_1e18_per_ohm_m_s": {"a": {"300 K": [0.0041, 0.041, 0.41, 4.5], "600 K": [0.0043, 0.043, 0.43, 4.4], "900 K": [0.0041, 0.041, 0.41, 4.1]}, "b": {"300 K": [0.0079, 0.079, 0.79, 8.0], "600 K": [0.008, 0.08, 0.8, 8.1], "900 K": [0.0079, 0.079, 0.79, 7.8]}, "c": {"300 K": [0.011, 0.11, 1.1, 12], "600 K": [0.012, 0.12, 1.2, 12], "900 K": [0.011, 0.11, 1.1, 11]}}, "fermi_level_below_the_valence_band_top_eV": {"300 K": [-0.15, -0.09, -0.03, 0.07], "600 K": [-0.34, -0.22, -0.1, 0.04], "900 K": [-0.56, -0.38, -0.2, 0.0]}, "conductivity_mass_in_electron_masses": {"300 K": [3.6, 3.6, 3.6, 3.5], "600 K": [3.5, 3.5, 3.5, 3.5], "900 K": [3.7, 3.7, 3.7, 3.7]}, "seebeck_mass_in_electron_masses": {"300 K": [4.9, 4.9, 4.8, 4.4], "600 K": [4.3, 4.3, 4.2, 4.0], "900 K": [3.7, 3.7, 3.7, 3.5]}, "highest_power_factor_over_relaxation_time_1e10_W_per_m_K2_s": {"300 K": 12, "600 K": 26, "900 K": 34}, "doping_at_that_power_factor_per_cm3": {"300 K": 7e+20, "600 K": 1e+21, "900 K": 1e+21}, "seebeck_coefficient_at_that_power_factor_microvolt_per_K": {"300 K": 143, "600 K": 179, "900 K": 210}, "gap_of_these_bands_eV": 3.36}, "ground_state": {"method": "r²SCAN", "program": "dft", "energy_above_hull_meV_per_atom": 0, "magnetic_order": "none"}, "notes_on_the_results": {"notes": ["The bands have a gap of 3.36 eV, against a gap of 3.49 eV without spin–orbit coupling.", "Within 0.3 eV of their top, the valence bands have maxima at Γ (one valley) and at a point near k = (0.5, 0.24, 0) (2 valleys, 0.26 eV lower). Here k is in the reciprocal axes of the conventional cell. Valleys with a barrier of under 15 meV between them count as one. Where two bands cross, the interpolation can make the crossing look like a valley.", "The sums count the calculated bands' states within 1.2 eV of the band edges, with BoltzTraP2's limit on the Fermi function's argument (fd._FD_XMAX) set to 60. For the second set, our script finds the mean squared velocity at each energy in bins of 0.005 meV, on up to eight randomly shifted k-meshes.", "BoltzTraP2 interpolated the bands from 711 k-points that symmetry leaves distinct, and misses further points near the edges by about 1 meV. The crystal's lattice planes lie up to 8.8 Å apart, so each k-point near a band edge was put on a line of 12 across the zone, at right angles to those planes. As a check, the sums were repeated with lines of half as many, and with a Fourier series that is smoother from one line to the next, each time with other random shifts. That changes the given tables of Seebeck coefficients and conductivities by 3% or less, with a coefficient's size taken as at least 86 μV/K and at most 500.", "The highest power factor is sought among the dopings of 10¹⁷ to 10²¹ per cm³ that give the coefficient the carriers' own sign, and leave the Fermi level within 0.5 eV of the gap. At 600 and 900 K it is still rising at one of those limits."]}, "run_times": {"this_property": ["r²SCAN+SOC single point with band energies, 5 runs (12 atoms, 48 k-points): from 15 s (bands at 50 k-points) to 2.0 min (bands at 238 k-points) on 16 vCPUs, summing to 4.1 min.", "BoltzTraP2, band interpolation and Boltzmann transport, 3 runs (12 atoms, 20 bands): from 16 s (452 irreducible k-points) to 36 s (711 irreducible k-points) on 4 vCPUs (AMD EPYC), summing to 74 s.", "BoltzTraP2, band interpolation and search for valleys (12 atoms, 20 bands, 242 irreducible k-points): 4 s on 4 vCPUs (AMD EPYC).", "Together these used 71 vCPU-minutes."]}}